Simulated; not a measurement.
{"material": "β-Al₀.₇₅Ga₁.₂₅O₃/β-AlGaO₃ on β-Al₀.₅Ga₁.₅O₃(001)", "family": "junctions of β-Ga₂O₃'s alloys", "design": {"substrate": "beta-Al0.5Ga1.5O3", "face": "001", "first": "beta-Al0.75Ga1.25O3", "second": "beta-AlGaO3"}, "junction": "β-Al₀.₇₅Ga₁.₂₅O₃/β-AlGaO₃ on β-Al₀.₅Ga₁.₅O₃(001)", "structure": "β-gallia", "substrate": "β-Al₀.₅Ga₁.₅O₃", "face": "(001)", "method": {"program": "dft", "version": "0.2.0 for most permittivities and relaxations of superlattices", "settings": "PAW at 520 eV. Each layer is relaxed in r²SCAN as a strained bulk crystal. Its band edges are those of a dielectric-dependent hybrid, which is PBE0 with its share of exact exchange set once to the inverse of the layer's electronic permittivity in r²SCAN. r²SCAN adds the shifts from a finer k-mesh and from spin–orbit coupling. The potentials at the atoms of an r²SCAN superlattice line up the two layers, whose middles are held while the interfaces relax, and the barriers are the mean of its two interfaces'."}, "check_against_measurements": {"summary": "The barrier for electrons was compared with 10 measured junctions of β-(Al,Ga)₂O₃ on β-Ga₂O₃ (Bhuiyan et al., 2020, 2021 and 2023; Wakabayashi et al., 2018), each a valence offset from photoemission plus measured gaps, with up to 52% Al, which was rounded to eighths. Its mean error was 0.07 eV in a value and 0.12 eV in a change between two junctions, but nine of the ten come from one laboratory and are uncertain by 0.15 to 0.2 eV, and four are on (100), which isn't offered here since its calculated value depends by up to 0.2 eV on where the alloy's cell is cut. The barrier for holes, on which the type of alignment rests, failed its check, and the face's effect, alloys with In or more Al, other substrates and the gaps are unchecked.", "properties": {"barrier for electrons": {"bar": "met", "least_change_taken_as_resolved": "0.2 eV"}}, "failed": {"barrier for holes": "an error in a change of 0.133 eV, against a bar of 0.06 and 0.125 for predicting no change"}}, "warnings": "An alloy is one small ordered cell, the interfaces are undoped, and the atoms don't vibrate. Whether a layer could be grown, or would relax its strain, separate or take another structure, is untested.", "definitions": "The barrier for electrons is the second layer's conduction edge less the first's, and that for holes is the first's valence edge less the second's. Of the four methods, the last is the result, and the only one that the check against measurements speaks of. The substrate only sets the lattice in the plane. Strain is positive under tension, against a lattice that in an alloy is interpolated linearly between calculated ones.", "barriers_from_the_first_layer_into_the_second_eV": {"r²SCAN": {"electrons": 0.247, "holes": -0.02}, "HSE06": {"electrons": 0.235, "holes": -0.012}, "dielectric-dependent hybrid": {"electrons": 0.272, "holes": 0.05}, "that hybrid with spin–orbit coupling": {"electrons": 0.272, "holes": 0.05}}, "calculated_alignment": "between straddling and staggered, as one barrier is under 0.1 eV", "layers": [{"material": "β-Al₀.₇₅Ga₁.₂₅O₃", "is_an_ordered_model_of_an_alloy": true, "strains_along_the_cell_vectors_in_the_plane_percent": [0.46, 0.53], "principal_strains_in_the_plane_percent": [0.46, 0.53], "strain_along_the_growth_percent": -0.39, "mean_bonds_A": {"Al–O": 1.941, "Ga–O": 1.992, "Ga–O in tetrahedra": 1.846}, "electronic_permittivity_r2scan": 3.45, "share_of_exact_exchange": 0.289, "orbitals_of_the_edges_r2scan": {"valence": {"O 2p": 0.98, "Ga 4p": 0.008}, "conduction": {"O 2s": 0.308, "O 2p": 0.051, "Al 3s": 0.133, "Ga 4s": 0.497, "Ga 4p": 0.009}}, "gap_eV": {"r²SCAN": 3.602, "HSE06": 4.733, "dielectric-dependent hybrid": 5.868, "that hybrid with spin–orbit coupling": 5.868}, "structure_before_relaxing_A": {"symbols": ["O", "O", "O", "O", "O", "O", "O", "O", "O", "O", "O", "O", "Al", "Al", "Al", "Ga", "Ga", "Ga", "Ga", "Ga"], "cell": [[12.142, 0.0, 0.0], [0.0, 3.007, 0.0], [-1.374317, 0.0, 5.553356]], "positions": [[1.852255, 0.0, 0.610869], [7.923255, 1.5035, 0.610869], [5.669233, 0.0, 1.427213], [11.740233, 1.5035, 1.427213], [9.440858, 0.0, 2.426817], [3.369858, 1.5035, 2.426817], [1.326826, 0.0, 3.12654], [7.397826, 1.5035, 3.12654], [5.098451, 0.0, 4.126144], [-0.972549, 1.5035, 4.126144], [8.915428, 0.0, 4.942487], [2.844428, 1.5035, 4.942487], [7.582185, 0.0, 1.743754], [1.511185, 1.5035, 1.743754], [3.185499, 0.0, 3.809603], [9.256499, 1.5035, 3.809603], [10.767485, 0.0, 1.138438], [4.696485, 1.5035, 1.138438], [0.000198, 0.0, 4.414918], [6.071198, 1.5035, 4.414918]]}, "structure_after_relaxing_A": {"symbols": ["O", "O", "O", "O", "O", "O", "O", "O", "O", "O", "O", "O", "Al", "Al", "Al", "Ga", "Ga", "Ga", "Ga", "Ga"], "cell": [[12.142, 0.0, 0.0], [0.0, 3.007, 0.0], [-1.412011, 0.0, 5.548099]], "positions": [[1.831925, 0.0, 0.666479], [7.848498, 1.5035, 0.6295], [5.698442, 0.0, 1.426345], [11.814676, 1.5035, 1.457883], [9.376279, 0.0, 2.38338], [3.325556, 1.5035, 2.425727], [1.358662, 0.0, 3.124], [7.354118, 1.5035, 3.086882], [4.99525, 0.0, 4.095665], [-0.993959, 1.5035, 4.121655], [8.884372, 0.0, 4.957716], [2.838871, 1.5035, 4.893411], [7.539575, 0.0, 1.734055], [1.515917, 1.5035, 1.772174], [3.167516, 0.0, 3.784011], [9.234691, 1.5035, 3.797207], [10.79502, 0.0, 1.169947], [4.683179, 1.5035, 1.129076], [0.017679, 0.0, 4.430088], [6.013619, 1.5035, 4.395783]]}}, {"material": "β-AlGaO₃", "is_an_ordered_model_of_an_alloy": true, "strains_along_the_cell_vectors_in_the_plane_percent": [0.92, 1.11], "principal_strains_in_the_plane_percent": [0.92, 1.11], "strain_along_the_growth_percent": -0.72, "mean_bonds_A": {"Al–O": 1.942, "Ga–O in tetrahedra": 1.848}, "electronic_permittivity_r2scan": 3.35, "share_of_exact_exchange": 0.298, "orbitals_of_the_edges_r2scan": {"valence": {"O 2p": 0.981, "Ga 4p": 0.008}, "conduction": {"O 2s": 0.308, "O 2p": 0.056, "Al 3s": 0.203, "Ga 4s": 0.427}}, "gap_eV": {"r²SCAN": 3.829, "HSE06": 4.957, "dielectric-dependent hybrid": 6.19, "that hybrid with spin–orbit coupling": 6.19}, "structure_before_relaxing_A": {"symbols": ["O", "O", "O", "O", "O", "O", "O", "O", "O", "O", "O", "O", "Al", "Al", "Al", "Al", "Ga", "Ga", "Ga", "Ga"], "cell": [[12.142, 0.0, 0.0], [0.0, 3.007, 0.0], [-1.367152, 0.0, 5.51244]], "positions": [[1.853043, 0.0, 0.606368], [7.924043, 1.5035, 0.606368], [5.671074, 0.0, 1.416697], [11.742074, 1.5035, 1.416697], [9.443988, 0.0, 2.408936], [3.372988, 1.5035, 2.408936], [1.330859, 0.0, 3.103504], [7.401859, 1.5035, 3.103504], [5.103774, 0.0, 4.095743], [-0.967226, 1.5035, 4.095743], [8.921804, 0.0, 4.906072], [2.850804, 1.5035, 4.906072], [7.584434, 0.0, 1.730906], [1.513434, 1.5035, 1.730906], [3.190413, 0.0, 3.781534], [9.261413, 1.5035, 3.781534], [10.768954, 0.0, 1.13005], [4.697954, 1.5035, 1.13005], [0.005894, 0.0, 4.38239], [6.076894, 1.5035, 4.38239]]}, "structure_after_relaxing_A": {"symbols": ["O", "O", "O", "O", "O", "O", "O", "O", "O", "O", "O", "O", "Al", "Al", "Al", "Al", "Ga", "Ga", "Ga", "Ga"], "cell": [[12.142, 0.0, 0.0], [0.0, 3.007, 0.0], [-1.426194, 0.0, 5.506162]], "positions": [[1.802434, -0.0, 0.639335], [7.873434, 1.5035, 0.639335], [5.72073, -0.0, 1.439487], [11.79173, 1.5035, 1.439487], [9.381802, -0.0, 2.402806], [3.310802, 1.5035, 2.402806], [1.334004, -0.0, 3.103356], [7.405004, 1.5035, 3.103356], [4.995076, 0.0, 4.066675], [-1.075924, 1.5035, 4.066675], [8.913373, 0.0, 4.866827], [2.842373, 1.5035, 4.866827], [7.564483, -0.0, 1.743895], [1.493483, 1.5035, 1.743895], [3.151324, -0.0, 3.762267], [9.222324, 1.5035, 3.762267], [10.769664, -0.0, 1.139996], [4.698664, 1.5035, 1.139996], [-0.053858, -0.0, 4.366166], [6.017142, 1.5035, 4.366166]]}}], "superlattice": {"thicknesses_A": {"β-Al₀.₇₅Ga₁.₂₅O₃": 13.9, "β-AlGaO₃": 13.8}, "atoms_held": [1, 4, 7, 10, 13, 16, 19, 21, 23, 25, 26, 28, 31, 34, 37, 39, 41, 44, 46, 48, 51, 53, 54, 56, 58, 60, 63, 66, 69, 72, 75, 78, 80, 82, 85, 88, 91, 93, 95, 98], "structure_before_relaxing_A": {"symbols": ["O", "O", "O", "O", "O", "O", "O", "O", "O", "O", "O", "O", "O", "O", "O", "O", "O", "O", "O", "O", "O", "O", "O", "O", "O", "O", "O", "O", "O", "O", "Al", "Al", "Al", "Al", "Al", "Al", "Al", "Al", "Ga", "Ga", "Ga", "Ga", "Ga", "Ga", "Ga", "Ga", "Ga", "Ga", "Ga", "Ga", "O", "O", "O", "O", "O", "O", "O", "O", "O", "O", "O", "O", "O", "O", "O", "O", "O", "O", "O", "O", "O", "O", "O", "O", "O", "O", "O", "O", "O", "O", "Al", "Al", "Al", "Al", "Al", "Al", "Al", "Al", "Al", "Al", "Ga", "Ga", "Ga", "Ga", "Ga", "Ga", "Ga", "Ga", "Ga", "Ga"], "cell": [[12.142, 0.0, 0.0], [0.0, 3.007, 0.0], [5.046488, 0.0, 27.635652]], "positions": [[1.831925, 0.0, 0.666479], [12.561914, 0.0, 6.214578], [11.149903, 0.0, 11.762677], [7.848498, 1.5035, 0.6295], [6.436487, 1.5035, 6.177599], [5.024476, 1.5035, 11.725698], [5.698442, 0.0, 1.426345], [4.286431, 0.0, 6.974444], [2.87442, 0.0, 12.522543], [11.814676, 1.5035, 1.457883], [10.402665, 1.5035, 7.005982], [8.990654, 1.5035, 12.554081], [9.376279, 0.0, 2.38338], [7.964268, 0.0, 7.931479], [6.552257, 0.0, 13.479578], [3.325556, 1.5035, 2.425727], [1.913545, 1.5035, 7.973826], [12.643534, 1.5035, 13.521925], [1.358662, 0.0, 3.124], [12.088651, 0.0, 8.672099], [7.354118, 1.5035, 3.086882], [5.942107, 1.5035, 8.634981], [4.99525, 0.0, 4.095665], [3.583239, 0.0, 9.643764], [11.148041, 1.5035, 4.121655], [9.73603, 1.5035, 9.669754], [8.884372, 0.0, 4.957716], [7.472361, 0.0, 10.505815], [2.838871, 1.5035, 4.893411], [13.56886, 1.5035, 10.44151], [7.539575, 0.0, 1.734055], [6.127564, 0.0, 7.282154], [4.715553, 0.0, 12.830253], [1.515917, 1.5035, 1.772174], [12.245906, 1.5035, 7.320273], [10.833895, 1.5035, 12.868372], [3.167516, 0.0, 3.784011], [1.755505, 0.0, 9.33211], [9.234691, 1.5035, 3.797207], [7.82268, 1.5035, 9.345306], [10.79502, 0.0, 1.169947], [9.383009, 0.0, 6.718046], [7.970998, 0.0, 12.266145], [4.683179, 1.5035, 1.129076], [3.271168, 1.5035, 6.677175], [14.001157, 1.5035, 12.225274], [12.159679, 0.0, 4.430088], [10.747668, 0.0, 9.978187], [6.013619, 1.5035, 4.395783], [4.601608, 1.5035, 9.943882], [9.701309, 0.0, 17.262664], [8.275115, 0.0, 22.768826], [3.630309, 1.5035, 17.262664], [14.346115, 1.5035, 22.768826], [13.619605, 0.0, 18.062815], [12.193411, 0.0, 23.568977], [7.548605, 1.5035, 18.062815], [6.122411, 1.5035, 23.568977], [5.138677, 0.0, 19.026134], [15.854483, 0.0, 24.532296], [11.209677, 1.5035, 19.026134], [9.783483, 1.5035, 24.532296], [10.659073, 0.0, 14.220522], [9.232879, 0.0, 19.726684], [7.806685, 0.0, 25.232846], [4.588073, 1.5035, 14.220522], [15.303879, 1.5035, 19.726684], [13.877685, 1.5035, 25.232846], [14.320145, 0.0, 15.183841], [12.893951, 0.0, 20.690003], [11.467757, 0.0, 26.196166], [8.249145, 1.5035, 15.183841], [6.822951, 1.5035, 20.690003], [5.396757, 1.5035, 26.196166], [6.096442, 0.0, 15.983994], [4.670248, 0.0, 21.490156], [15.386054, 0.0, 26.996317], [12.167442, 1.5035, 15.983994], [10.741248, 1.5035, 21.490156], [9.315054, 1.5035, 26.996317], [15.463358, 0.0, 18.367224], [14.037164, 0.0, 23.873385], [9.392358, 1.5035, 18.367224], [7.966164, 1.5035, 23.873385], [12.476393, 0.0, 14.879433], [11.050199, 0.0, 20.385596], [9.624005, 0.0, 25.891757], [6.405393, 1.5035, 14.879433], [4.979199, 1.5035, 20.385596], [15.695005, 1.5035, 25.891757], [6.526539, 0.0, 17.763324], [5.100345, 0.0, 23.269486], [12.597539, 1.5035, 17.763324], [11.171345, 1.5035, 23.269486], [9.271211, 0.0, 15.483332], [7.845017, 0.0, 20.989494], [6.418823, 0.0, 26.495656], [3.200211, 1.5035, 15.483332], [13.916017, 1.5035, 20.989494], [12.489823, 1.5035, 26.495656]]}, "structure_after_relaxing_A": {"symbols": ["O", "O", "O", "O", "O", "O", "O", "O", "O", "O", "O", "O", "O", "O", "O", "O", "O", "O", "O", "O", "O", "O", "O", "O", "O", "O", "O", "O", "O", "O", "Al", "Al", "Al", "Al", "Al", "Al", "Al", "Al", "Ga", "Ga", "Ga", "Ga", "Ga", "Ga", "Ga", "Ga", "Ga", "Ga", "Ga", "Ga", "O", "O", "O", "O", "O", "O", "O", "O", "O", "O", "O", "O", "O", "O", "O", "O", "O", "O", "O", "O", "O", "O", "O", "O", "O", "O", "O", "O", "O", "O", "Al", "Al", "Al", "Al", "Al", "Al", "Al", "Al", "Al", "Al", "Ga", "Ga", "Ga", "Ga", "Ga", "Ga", "Ga", "Ga", "Ga", "Ga"], "cell": [[12.142, 0.0, 0.0], [0.0, 3.007, 0.0], [5.046488, 0.0, 27.635652]], "positions": [[1.806985, 0.0, 0.654816], [12.561914, 0.0, 6.214578], [11.144744, 0.0, 11.76144], [7.863067, 1.5035, 0.6389], [6.436487, 1.5035, 6.177599], [5.033845, 1.5035, 11.730689], [5.706899, 0.0, 1.434919], [4.286431, 0.0, 6.974444], [2.888701, 0.0, 12.534052], [11.799778, 1.5035, 1.458792], [10.402665, 1.5035, 7.005982], [8.982713, 1.5035, 12.546561], [9.380438, 0.0, 2.380179], [7.964268, 0.0, 7.931479], [6.556042, 0.0, 13.511844], [3.319184, 1.5035, 2.421612], [1.913545, 1.5035, 7.973826], [12.638971, 1.5035, 13.517005], [1.354866, 0.0, 3.12133], [12.088651, 0.0, 8.672099], [7.357766, 1.5035, 3.091606], [5.942107, 1.5035, 8.634981], [4.993678, 0.0, 4.094747], [3.583239, 0.0, 9.643764], [11.148063, 1.5035, 4.128915], [9.73603, 1.5035, 9.669754], [8.884372, 0.0, 4.957716], [7.466705, 0.0, 10.507249], [2.838871, 1.5035, 4.893411], [13.574403, 1.5035, 10.446344], [7.546347, 0.0, 1.74279], [6.127564, 0.0, 7.282154], [4.735354, 0.0, 12.837943], [1.502322, 1.5035, 1.764092], [12.245906, 1.5035, 7.320273], [10.825578, 1.5035, 12.863382], [3.163177, 0.0, 3.780648], [1.755505, 0.0, 9.33211], [9.240685, 1.5035, 3.795542], [7.82268, 1.5035, 9.345306], [10.785278, 0.0, 1.141614], [9.383009, 0.0, 6.718046], [7.956411, 0.0, 12.271114], [4.689832, 1.5035, 1.141459], [3.271168, 1.5035, 6.677175], [14.00963, 1.5035, 12.229695], [12.159679, 0.0, 4.430088], [10.74619, 0.0, 9.976542], [6.013619, 1.5035, 4.395783], [4.603374, 1.5035, 9.946026], [9.698469, 0.0, 17.260059], [8.275115, 0.0, 22.768826], [3.630642, 1.5035, 17.259741], [14.346115, 1.5035, 22.768826], [13.619605, 0.0, 18.062815], [12.194143, 0.0, 23.568351], [7.548605, 1.5035, 18.062815], [6.122053, 1.5035, 23.568474], [5.138677, 0.0, 19.026134], [15.857839, 0.0, 24.534249], [11.209677, 1.5035, 19.026134], [9.782789, 1.5035, 24.53176], [10.658378, 0.0, 14.219375], [9.232879, 0.0, 19.726684], [7.8056, 0.0, 25.23348], [4.581909, 1.5035, 14.205918], [15.303879, 1.5035, 19.726684], [13.880366, 1.5035, 25.235723], [14.323371, 0.0, 15.178467], [12.893951, 0.0, 20.690003], [11.46531, 0.0, 26.193346], [8.244927, 1.5035, 15.173521], [6.822951, 1.5035, 20.690003], [5.405121, 1.5035, 26.204982], [6.093266, 0.0, 15.980229], [4.670248, 0.0, 21.490156], [15.398485, 0.0, 26.998976], [12.171262, 1.5035, 15.981381], [10.741248, 1.5035, 21.490156], [9.307876, 1.5035, 26.995646], [15.463358, 0.0, 18.367224], [14.038133, 0.0, 23.876241], [9.392358, 1.5035, 18.367224], [7.965115, 1.5035, 23.874684], [12.482101, 0.0, 14.876624], [11.050199, 0.0, 20.385596], [9.622753, 0.0, 25.892478], [6.395843, 1.5035, 14.873503], [4.979199, 1.5035, 20.385596], [15.70178, 1.5035, 25.89467], [6.52511, 0.0, 17.762095], [5.100345, 0.0, 23.269486], [12.59783, 1.5035, 17.762663], [11.171345, 1.5035, 23.269486], [9.268288, 0.0, 15.481469], [7.845017, 0.0, 20.989494], [6.427299, 0.0, 26.507804], [3.201658, 1.5035, 15.478697], [13.916017, 1.5035, 20.989494], [12.487257, 1.5035, 26.495238]]}}, "run_times": ["r²SCAN relaxation of a strained layer in the DFT code (20 atoms): 29 s on 16 vCPUs (AMD EPYC).", "r²SCAN bands and permittivity of a strained layer in the DFT code (20 atoms): 65 s on 16 vCPUs (AMD EPYC).", "r²SCAN, HSE06, dielectric-dependent hybrid and spin–orbit levels of a strained layer in the DFT code (20 atoms): 119 s on 16 vCPUs (Intel Xeon).", "r²SCAN relaxation of a strained layer in the DFT code (20 atoms): 17 s on 16 vCPUs (AMD EPYC).", "r²SCAN bands and permittivity of a strained layer in the DFT code (20 atoms): 437 s on 16 vCPUs (Intel Xeon).", "r²SCAN, HSE06, dielectric-dependent hybrid and spin–orbit levels of a strained layer in the DFT code (20 atoms): 44 s on 16 vCPUs (AMD EPYC).", "r²SCAN relaxation of the superlattice (100 atoms): 58 s on 16 vCPUs (AMD EPYC)."]}